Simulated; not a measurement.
{"material": "ZrO2 with Ba on 3.12% of the cation sites and compensating vacancies on 1.56% of the O sites, as a (111) film at +1% biaxial strain", "series": ["Fluorite oxides with 1 Ba on cation sites and 1 anion vacancy, in a cell of 32 formula units, as a (111) film at +1% strain: the host changes", "ZrO2 with 1 X on cation sites and 1 anion vacancy, in a cell of 32 formula units, as a (111) film at +1% strain: the element X changes", "ZrO2 with 1 Ba on cation sites and 1 anion vacancy, in a cell of 32 formula units, as a (111) film: the strain changes"], "method": "Plane-wave PAW DFT in our DFT code, with static nuclei, in a neutral periodic cell of 32 formula units, Zr31BaO63. Structures were searched with the learned potential PET-MAD, which also proposed the steps, and relaxed on r²SCAN+rVV10's forces at the k-point (¼, ¼, ¼). Values in r²SCAN, PBEsol and LDA are each relaxed again in that functional, on its own lattice, and HSE06's are single points on the r²SCAN+rVV10 structures. Energies, gaps and charges are taken on four k-points that include Γ, after a search for lower electronic states, which also tries spin in the main method, and in the others if the gap is narrow. A gap is between the last filled and the first empty level there, a defect's included. The smooth cutoff is centred at 570 eV, or 510 eV in HSE06. The film is a bulk cell with no surfaces, whose plane is held at this strain from the same composition's stress-free polar phase (positive is tensile). It can stretch and shear out of that plane. The polar phase's long axis is a, its polar and spacer layers alternate along b, and its polar axis is c. Space groups are those of the pure oxides. The starting state was tested for a plateau by relaxing its atoms further, towards 0.001 eV/Å, and then its cell if they moved, and any fall of over 0.5 meV per formula unit was kept. The reversed states and any minimum on a route weren't tested so. The cations are in one fixed quasi-random arrangement. Coordinations are Hoppe's effective ones, with their weighted bond lengths. The dopants' and vacancies' sites aren't searched again in the reversed state, so it can differ in energy. Uniform reversal is a climbing elastic band on which the rows of anions along c are held in step, as is the ions' net shift along a and b. The atoms are otherwise free. A barrier is its top over the starting state. That top wasn't tested for a second unstable direction, so a lower way may lie beside it. The polarisation is half the charge that a reversal moves along c, by Berry phases. Those phases, and the images' and the reversed state's energies, are at (¼, ¼, ¼). The steepest slope is the field along c at which the band's own path would run downhill throughout. Nothing is relaxed in a field, so it only estimates the intrinsic coercive field. Real films switch by nuclei and moving walls, at lower fields. The free path holds no atoms, and its barrier depends on the cell's size. It was searched with PET-MAD, on which its way between the saddles rests. The other methods have only the saddle that is highest in the main one.", "known_errors": ["The checks against measurements give mean differences, for r²SCAN+rVV10 unless another method is named. Our marks were set beforehand. A value's is in brackets, and changes between compositions or stresses have to be within 50% of their size, with 80% going the right way.", "The polarisation by the tetragonal route, against spontaneous ones inferred from Y-doped HfO2 films: 12% off on 3 values (mark 20%). This met our marks.", "That polarisation, against √3 times the remanent one of (111) HfO2 films with Ce, Y or Zr: 2.1 times as large on 5 values (mark 20%); the changes are 46% off; 2 of 2 go the right way. This missed our marks. A remanent value counts only the part of a film that is polar and switches.", "The steepest slope of a uniform reversal's energy against its polarisation, on the route where it's least, against the coercive fields along c of (111) HfO2 films with Ce, Y or Zr: 7.7 times as large on 5 values (mark 50%). This missed our marks. Films switch by nuclei and moving walls.", "Barriers have no measured values. Other dopants weren't checked, nor the effects of vacancies or strain.", "VASP's r²SCAN+rVV10 differs by 4% on 22 barriers (of 74 meV per formula unit on average).", "In undoped crystals, on 24 barriers (of 106 meV per formula unit on average), the differences from the RPA are 5% for r²SCAN+rVV10, 7% for r²SCAN, 5% for PBEsol, 9% for LDA and 12% for HSE06.", "The free path is searched twice, the second time harder, and the lower sound one is kept. ", "Our DFT code warns that the Berry phases' mesh is coarse, but 2×2×4 k-points changed 15 polarisations by 0.3% at most.", "Another quasi-random arrangement of the dopants changed 48 uniform barriers by 11% on average, and 37 meV per formula unit at most."], "starting_state": {"r²SCAN+rVV10": {"a_b_c_A": [5.315, 5.083, 5.124], "angles_deg": [90.8, 90.7, 90.7], "volume_per_cation_site_A3": 34.59, "by_element": {"Ba": {"coordination": 7.0, "bond_A": 2.607, "bader_charge_e": 1.53}, "Zr": {"coordination": 6.6, "bond_A": 2.148, "bader_charge_e": 2.69}, "O": {"coordination": 3.3, "bond_A": 2.148, "bader_charge_e": -1.34}}, "mean_anion_shifts_from_fluorite_A": {"tetragonal_along_a": 0.36, "polar_along_c": 0.28, "antipolar_along_c": 0.275}, "mean_stress_in_the_plane_GPa": 3.0}, "gap_eV": {"r²SCAN+rVV10": 4.21, "HSE06": 5.29}}, "uniform_reversal": {"by the tetragonal structure": {"motion": "The threefold oxygens go back through their fluorite sites, and the same layers end polar.", "no_band_to_a_reversed_state": "In r²SCAN+rVV10 the reversed state relaxed to a structure nearer to the tetragonal phase. It ended 0.20 Å rms from the pure tetragonal phase, with 1 atom over 0.7 Å from its sites, and 11% of the way to the polar phase.", "barrier_to_the_tetragonal_phase_meV_per_formula_unit": {"r²SCAN+rVV10": 31.8, "HSE06": 29.6}, "r²SCAN+rVV10": {"tetragonal_minimum": "yes", "anions'_mean_travel_against_the_cations_A": 0.258, "effective_charge_of_an_anion_over_that_travel_e": -1.96, "images": {"charge_switched_uC_per_cm2": [0.0, 6.3, 13.0, 19.9, 27.2, 37.4, 46.0], "energy_meV_per_formula_unit": [0.0, 5.8, 17.7, 28.1, 31.6, 26.7, 22.1], "largest_force_left_eV_per_A": 0.03}}, "top": {"r²SCAN+rVV10": {"a_b_c_A": [5.265, 5.108, 5.124], "angles_deg": [90.5, 91.3, 91.0], "volume_per_cation_site_A3": 34.43, "by_element": {"Ba": {"coordination": 7.3, "bond_A": 2.596, "bader_charge_e": 1.54}, "Zr": {"coordination": 6.3, "bond_A": 2.137, "bader_charge_e": 2.69}, "O": {"coordination": 3.1, "bond_A": 2.139, "bader_charge_e": -1.35}}, "mean_anion_shifts_from_fluorite_A": {"tetragonal_along_a": 0.307, "polar_along_c": 0.121, "antipolar_along_c": 0.1}, "mean_stress_in_the_plane_GPa": 1.1}, "gap_eV": {"r²SCAN+rVV10": 4.38, "HSE06": 5.51}}}, "with the layers changing roles": {"motion": "The spacer layers turn polar as the polar ones turn into spacers. Halfway is the Pbcn structure, or the tetragonal one where the antipolar shift vanishes.", "barrier_meV_per_formula_unit": {"r²SCAN+rVV10": 49.5, "r²SCAN": 46.6, "PBEsol": 47.0, "LDA": 46.5, "HSE06": 45.7}, "polarisation_uC_per_cm2": {"r²SCAN+rVV10": 46.8, "r²SCAN": 44.5, "PBEsol": 47.5, "LDA": 50.0}, "steepest_slope_as_a_field_there_and_back_MV_per_cm": {"r²SCAN+rVV10": [8.7, 7.8], "r²SCAN": [8.4, 7.4], "PBEsol": [8.2, 7.7], "LDA": [8.3, 7.3]}, "reversed_state's_energy_meV_per_formula_unit": {"r²SCAN+rVV10": 24.1, "r²SCAN": 21.9, "PBEsol": 22.2, "LDA": 24.3}, "antipolar_shift_near_halfway_A": {"r²SCAN+rVV10": 0.06, "r²SCAN": 0.06, "PBEsol": 0.02, "LDA": 0.02}, "r²SCAN+rVV10": {"polarisation_normal_to_the_film_uC_per_cm2": 26.9, "anions'_mean_travel_against_the_cations_A": 0.523, "effective_charge_of_an_anion_over_that_travel_e": -1.96, "images": {"charge_switched_uC_per_cm2": [0.0, 4.0, 8.9, 13.9, 20.4, 26.3, 31.0, 43.2, 56.1, 69.7, 78.7, 86.4, 93.6], "energy_meV_per_formula_unit": [0.0, 2.4, 10.1, 19.5, 29.8, 34.8, 35.6, 32.0, 39.4, 49.3, 42.7, 30.1, 24.1], "largest_force_left_eV_per_A": 0.06}}, "top": {"r²SCAN+rVV10": {"a_b_c_A": [5.283, 5.11, 5.122], "angles_deg": [90.5, 91.1, 90.7], "volume_per_cation_site_A3": 34.56, "by_element": {"Ba": {"coordination": 6.9, "bond_A": 2.558, "bader_charge_e": 1.54}, "Zr": {"coordination": 6.2, "bond_A": 2.136, "bader_charge_e": 2.69}, "O": {"coordination": 3.1, "bond_A": 2.139, "bader_charge_e": -1.35}}, "mean_anion_shifts_from_fluorite_A": {"tetragonal_along_a": 0.312, "polar_along_c": -0.102, "antipolar_along_c": 0.12}}, "gap_eV": {"r²SCAN+rVV10": 4.26, "HSE06": 5.36}}}, "across the cation planes": {"motion": "The threefold oxygens go on through a plane of cations, by the Pbcm structure. That moves charge the opposite way to the other two routes.", "barrier_meV_per_formula_unit": {"r²SCAN+rVV10": 132.5, "r²SCAN": 142.9, "PBEsol": 135.0, "LDA": 135.4, "HSE06": 161.1}, "polarisation_uC_per_cm2": {"r²SCAN+rVV10": 65.2, "r²SCAN": 66.8, "PBEsol": 65.2, "LDA": 64.8}, "steepest_slope_as_a_field_there_and_back_MV_per_cm": {"r²SCAN+rVV10": [15.1, 14.0], "r²SCAN": [16.0, 14.6], "PBEsol": [16.3, 14.8], "LDA": [17.4, 15.7]}, "reversed_state's_energy_meV_per_formula_unit": {"r²SCAN+rVV10": 1.6, "PBEsol": 1.3, "LDA": 1.6}, "r²SCAN+rVV10": {"polarisation_normal_to_the_film_uC_per_cm2": 37.5, "anions'_mean_travel_against_the_cations_A": 0.704, "effective_charge_of_an_anion_over_that_travel_e": -2.03, "images": {"charge_switched_uC_per_cm2": [0.0, 7.6, 17.8, 30.6, 46.2, 64.5, 82.8, 99.0, 112.2, 122.4, 130.4], "energy_meV_per_formula_unit": [0.0, 7.1, 32.1, 73.4, 114.1, 132.0, 114.2, 73.4, 33.8, 9.2, 1.6], "largest_force_left_eV_per_A": 0.04}}, "top": {"r²SCAN+rVV10": {"a_b_c_A": [5.348, 5.024, 5.071], "angles_deg": [92.1, 90.9, 90.9], "volume_per_cation_site_A3": 34.03, "by_element": {"Ba": {"coordination": 7.2, "bond_A": 2.631, "bader_charge_e": 1.53}, "Zr": {"coordination": 6.0, "bond_A": 2.13, "bader_charge_e": 2.67}, "O": {"coordination": 3.0, "bond_A": 2.12, "bader_charge_e": -1.34}}, "mean_anion_shifts_from_fluorite_A": {"tetragonal_along_a": 0.357, "polar_along_c": 0.622, "antipolar_along_c": 0.619}, "mean_stress_in_the_plane_GPa": 4.2}, "gap_eV": {"r²SCAN+rVV10": 3.91, "HSE06": 4.95}}}}, "easiest_uniform_route": {"r²SCAN+rVV10": "with the layers changing roles", "r²SCAN": "with the layers changing roles", "PBEsol": "with the layers changing roles", "LDA": "with the layers changing roles", "HSE06": "with the layers changing roles"}, "lowest_free_path_found": {"search": "PET-MAD relaxed 8 paths, towards 2 reversed states. The one that was kept, by its r²SCAN+rVV10 top, began as the route with the layers changing roles, taken as a moving front. It has 2 high summits in PET-MAD, of which r²SCAN+rVV10 refined 1.", "barrier_meV_per_formula_unit": {"r²SCAN+rVV10": 44.8, "r²SCAN": 41.9, "PBEsol": 42.3, "LDA": 42.1, "HSE06": 40.0}, "r²SCAN+rVV10": {"barrier_eV_per_cell": 1.43, "barrier_over_the_lowest_uniform_one": 0.91, "rows_of_oxygen_at_the_top": {"under a fifth of the way": 0, "on their way": 8, "over four fifths of the way": 8}}, "top": {"r²SCAN+rVV10": {"a_b_c_A": [5.293, 5.104, 5.126], "angles_deg": [90.5, 91.0, 90.7], "volume_per_cation_site_A3": 34.61, "by_element": {"Ba": {"coordination": 7.0, "bond_A": 2.573, "bader_charge_e": 1.54}, "Zr": {"coordination": 6.2, "bond_A": 2.135, "bader_charge_e": 2.69}, "O": {"coordination": 3.1, "bond_A": 2.138, "bader_charge_e": -1.35}}, "mean_anion_shifts_from_fluorite_A": {"tetragonal_along_a": 0.32, "polar_along_c": -0.116, "antipolar_along_c": 0.14}}, "gap_eV": {"r²SCAN+rVV10": 4.3, "HSE06": 5.42}}}, "changes": {"from": "ZrO2 with Ba on 3.12% of the cation sites and compensating vacancies on 1.56% of the O sites, as a (111) film at 0% biaxial strain", "the barrier to uniform reversal with the layers changing roles, in meV per formula unit": {"r²SCAN": -4.3, "PBEsol": -4.0, "LDA": -4.8, "HSE06": -3.6, "methods_agree_on_the_sign": "yes"}, "the barrier to uniform reversal across the cation planes, in meV per formula unit": {"r²SCAN+rVV10": 6.2, "r²SCAN": 6.0, "PBEsol": 5.3, "LDA": 6.6, "HSE06": 5.9, "methods_agree_on_the_sign": "yes"}, "the barrier on the lowest free path found, in meV per formula unit": {"PBEsol": -1.0, "methods_agree_on_the_sign": "too close to tell", "note": "The two paths lead to different reversed states, by different routes, which the methods can rank differently."}, "the polarisation that reverses across the cation planes, in μC/cm²": {"r²SCAN+rVV10": 1.8, "r²SCAN": 2.0, "PBEsol": 1.7, "LDA": 1.6, "methods_agree_on_the_sign": "yes"}}, "r²SCAN+rVV10_structure_at_the_top_with_the_layers_changing_roles": {"cell_A": [[10.567, -0.008, -0.079], [-0.122, 10.218, -0.079], [-0.122, -0.008, 10.244]], "fractional_positions": {"Ba": "0.9859 0.9806 0.9996", "Zr": "0.0106 0.0034 0.5276; 0.9844 0.2519 0.2726; 0.9930 0.2658 0.7811; 0.0114 0.5006 0.0354; 0.0112 0.4931 0.5222; 0.9872 0.7600 0.2824; 0.0187 0.7317 0.7556; 0.2348 0.9924 0.2699; 0.2486 0.0005 0.7692; 0.2570 0.2426 0.0213; 0.2589 0.2553 0.5216; 0.2426 0.4925 0.2746; 0.2474 0.4934 0.7833; 0.2619 0.7513 0.0290; 0.2553 0.7568 0.5215; 0.5113 0.0040 0.0236; 0.5024 0.9999 0.5242; 0.4875 0.2527 0.2750; 0.4968 0.2594 0.7748; 0.5055 0.5009 0.0269; 0.5059 0.4977 0.5276; 0.4916 0.7561 0.2793; 0.4994 0.7485 0.7672; 0.7369 0.9977 0.2771; 0.7425 0.0171 0.7616; 0.7520 0.2557 0.0294; 0.7609 0.2622 0.5275; 0.7384 0.4953 0.2825; 0.7506 0.5097 0.7820; 0.7475 0.7431 0.0340; 0.7599 0.7603 0.5315", "O": "0.1644 0.1133 0.1290; 0.0770 0.1094 0.3709; 0.1737 0.1028 0.6090; 0.1083 0.1261 0.8513; 0.0980 0.3659 0.1522; 0.1447 0.3708 0.4005; 0.1073 0.3672 0.6468; 0.1487 0.3699 0.9019; 0.1722 0.6006 0.1237; 0.0854 0.6150 0.3826; 0.1573 0.6207 0.6418; 0.0980 0.6078 0.8835; 0.1164 0.8451 0.1590; 0.1413 0.8726 0.4037; 0.1080 0.8694 0.6440; 0.1660 0.8571 0.8841; 0.4145 0.1431 0.1225; 0.3314 0.1422 0.3722; 0.4141 0.1429 0.6278; 0.3523 0.1308 0.8809; 0.3499 0.3814 0.1486; 0.3949 0.3841 0.4004; 0.3558 0.3849 0.6502; 0.3991 0.3797 0.8989; 0.4145 0.6409 0.1321; 0.3333 0.6406 0.3786; 0.4086 0.6379 0.6284; 0.3518 0.6306 0.8836; 0.3562 0.8893 0.1464; 0.3909 0.8824 0.3997; 0.3587 0.8819 0.6468; 0.4221 0.8757 0.8967; 0.6589 0.1120 0.1304; 0.5764 0.1041 0.3716; 0.6556 0.1250 0.6223; 0.5974 0.1269 0.8807; 0.5984 0.3661 0.1487; 0.6422 0.3659 0.4022; 0.6083 0.3798 0.6539; 0.6499 0.3868 0.9021; 0.6575 0.6076 0.1387; 0.5823 0.6107 0.3837; 0.6586 0.6280 0.6422; 0.6034 0.6337 0.8956; 0.5979 0.8641 0.1445; 0.6434 0.8658 0.4007; 0.6075 0.8801 0.6521; 0.6992 0.8959 0.9101; 0.8945 0.1533 0.1329; 0.8278 0.1425 0.3817; 0.9124 0.1439 0.6290; 0.8417 0.1548 0.8719; 0.8472 0.3937 0.1505; 0.8928 0.3843 0.4018; 0.8564 0.3907 0.6533; 0.8981 0.4009 0.8994; 0.9143 0.6423 0.1296; 0.8303 0.6431 0.3825; 0.9105 0.6351 0.6227; 0.8529 0.6707 0.8754; 0.8414 0.8701 0.1648; 0.8917 0.8861 0.4100; 0.8637 0.8840 0.6707"}}, "run_times": ["tighter r²SCAN+rVV10 relaxations of the phases in our DFT code, 6 runs (95 atoms): 67 to 118 s each on 8 vCPUs (AMD EPYC, Intel Xeon).", "one route's r²SCAN+rVV10 relaxations and elastic bands in our DFT code, with starts and steps from PET-MAD, 3 runs (95 atoms): 1,529 to 3,191 s each on 8 vCPUs (Intel Xeon).", "a search for paths with PET-MAD, and its r²SCAN+rVV10 saddles in our DFT code, 2 runs (95 atoms): 910 to 945 s each on 16 vCPUs (AMD EPYC, Intel Xeon).", "r²SCAN+rVV10 single points in our DFT code, with a search for lower electronic states and Bader charges (95 atoms): 3,522 s on 8 vCPUs (Intel Xeon).", "the phases, bands and saddle relaxed again in r²SCAN, in our DFT code, with steps from PET-MAD (95 atoms): 1,291 s on 8 vCPUs (Intel Xeon).", "tighter r²SCAN relaxations of the phases in our DFT code (95 atoms): 790 s on 8 vCPUs (Intel Xeon).", "r²SCAN single points in our DFT code, with a search for lower electronic states (95 atoms): 1,113 s on 8 vCPUs (Intel Xeon).", "the phases, bands and saddle relaxed again in PBEsol, in our DFT code, with steps from PET-MAD (95 atoms): 1,046 s on 8 vCPUs (Intel Xeon).", "tighter PBEsol relaxations of the phases in our DFT code (95 atoms): 219 s on 8 vCPUs (Intel Xeon).", "PBEsol single points in our DFT code, with a search for lower electronic states (95 atoms): 210 s on 8 vCPUs (Intel Xeon).", "the phases, bands and saddle relaxed again in LDA, in our DFT code, with steps from PET-MAD (95 atoms): 2,868 s on 8 vCPUs (Intel Xeon).", "tighter LDA relaxations of the phases in our DFT code (95 atoms): 302 s on 8 vCPUs (Intel Xeon).", "LDA single points in our DFT code, with a search for lower electronic states (95 atoms): 185 s on 8 vCPUs (Intel Xeon).", "HSE06 single points in our DFT code, with a search for lower electronic states (95 atoms): 3,092 s on 16 vCPUs (AMD EPYC).", "r²SCAN+rVV10 single points in our DFT code, with a search for lower electronic states and Berry phases (95 atoms): 1,662 s on 8 vCPUs (Intel Xeon).", "r²SCAN single points in our DFT code, with a search for lower electronic states and Berry phases (95 atoms): 2,339 s on 8 vCPUs (Intel Xeon).", "PBEsol single points in our DFT code, with a search for lower electronic states and Berry phases (95 atoms): 559 s on 8 vCPUs (Intel Xeon).", "LDA single points in our DFT code, with a search for lower electronic states and Berry phases (95 atoms): 583 s on 8 vCPUs (Intel Xeon)."]}